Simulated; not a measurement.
{"formula": "Ca5Si4", "space_group": "C2/m", "property": "plasma frequency and Fermi velocity", "method": {"name": "r²SCAN", "program": "The DFT code and BoltzTraP2 26.3.1", "known_error": "In our tests on 28 metals, its plasma frequencies missed the measured ones by 13% in the median and were mostly too high, most of all in the magnets Fe and FeSn, at 1.7 and 2.6 times the measured."}, "notes": ["BoltzTraP2 interpolated the bands from 257 irreducible k-points. The sums over the Fermi surface are at 300 K, without spin–orbit coupling. The plasma frequency is Drude's, unscreened. All electrons are taken to have one mean free path λ, which isn't calculated. Correlations that make electrons heavier are left out."], "structure": {"cell": {"a": 10.653, "b": 4.576, "c": 9.902, "beta": 111.62}, "sites": [["Ca", "2a", 0, 0, 0], ["Ca", "4i", 0.1025, 0, 0.3967], ["Ca", "4i", 0.2419, 0, 0.823], ["Si", "4i", 0.3953, 0, 0.3907], ["Si", "4i", 0.4517, 0, 0.1736]], "relaxed_in": "r²SCAN", "starting_structure": "a calculated one from the Alexandria database"}, "values": {"plasma_frequency_eV": 1.7, "rms_fermi_velocity_1e5_m_per_s": 2.86, "resistivity_times_mean_free_path_1e-16_ohm_m2": 53.6, "lowest_plasma_frequency_eV": 1.07, "highest_plasma_frequency_eV": 2.2, "resistivity_times_mean_free_path_along_best_axis_1e-16_ohm_m2": 34.7, "resistivity_times_mean_free_path_along_worst_axis_1e-16_ohm_m2": 118}, "ground_state": {"method": "r²SCAN", "program": "dft", "energy_above_hull_meV_per_atom": 32, "magnetic_order": "none"}, "notes_on_the_results": {"notes": ["The plasma frequency is 2.20 eV along b, 1.64 at 8° from a and 1.07 at 8° from the normal to the ab plane, with a root mean square of 1.70. On their own k-mesh, these sums have 0.34 states per eV and atom at the Fermi level.", "The resistivity times λ is 34.7 × 10⁻¹⁶ Ω m² along b, 53.5 at 7° from a and 118 at 7° from the normal to the ab plane, with a harmonic mean of 53.6."]}, "run_times": {"this_property": ["r²SCAN single point with band energies, 3 runs (9 atoms, 240 k-points): from 10 s (bands at 94 k-points) to 19 s (bands at 320 k-points) on 16 vCPUs (AMD EPYC), summing to 39 s.", "BoltzTraP2, band interpolation and Boltzmann transport, 2 runs (9 atoms, 3 bands): 3 s (94 irreducible k-points) and 3 s (257 irreducible k-points) on 4 vCPUs (AMD EPYC).", "Together these used 11 vCPU-minutes."]}}